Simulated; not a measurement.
{"material": "HfO2 with Si on 6.25% of the cation sites, as a (001) film at -3% biaxial strain", "series": ["Fluorite oxides with 2 Si on cation sites, in a cell of 32 formula units, as a (001) film at -3% strain: the host changes", "HfO2 with 2 Si on cation sites, in a cell of 32 formula units, as a (001) film: the strain changes", "HfO2 with 2 X on cation sites, in a cell of 32 formula units, as a (001) film at -3% strain: the element X changes"], "method": "Plane-wave PAW DFT in our DFT code, with static nuclei, in a neutral periodic cell of 32 formula units, Hf30Si2O64. Structures were searched with the learned potential PET-MAD, which also proposed the steps, and relaxed on r²SCAN+rVV10's forces at the k-point (¼, ¼, ¼). Values in r²SCAN, PBEsol and LDA are each relaxed again in that functional, on its own lattice, and HSE06's are single points on the r²SCAN+rVV10 structures. Energies, gaps and charges are taken on four k-points that include Γ, after a search for lower electronic states, which also tries spin in the main method, and in the others if the gap is narrow. A gap is between the last filled and the first empty level there, a defect's included. The smooth cutoff is centred at 570 eV, or 510 eV in HSE06. The film is a bulk cell with no surfaces, whose plane is held at this strain from the same composition's stress-free polar phase (positive is tensile). It can stretch and shear out of that plane. The polar phase's long axis is a, its polar and spacer layers alternate along b, and its polar axis is c. Space groups are those of the pure oxides. Each phase was tested for a plateau by relaxing its atoms further, towards 0.001 eV/Å, and then its cell if they moved, and any fall of over 0.5 meV per formula unit was kept. The cations are in one fixed quasi-random arrangement. Coordinations are Hoppe's effective ones, with their weighted bond lengths. The search for the tetragonal phase leans against forms in which Hf and Zr lose their eighth bond, and of two searches for a sevenfold phase, one that keeps it whole is preferred to one that half collapses. Each rival phase is clamped to the same plane, in the lowest of the orientations that fit it best. The polar phase has the film's named orientation, and is listed again in its own lowest one, which is the fair match for its rivals. Lattices are in the first one's axes. The orientations that are tried follow the pure phase's shape and symmetry, so with dopants or vacancies an untried one can lie lower. The other methods keep the main one's orientations, which needn't be their lowest, as the functionals differ in how far they favour a denser one. A phase that wasn't found may last in an orientation that fits less well. Two cells' levels are lined up by the mean electrostatic potential at their O atoms. There is no vibrational, surface or interface energy.", "known_errors": ["The checks against measurements give mean differences, for r²SCAN+rVV10 unless another method is named. Our marks were set beforehand. A value's is in brackets, and changes between compositions or stresses have to be within 50% of their size, with 80% going the right way.", "The polar phase's lattice constants, against measured ones of HfO2 with Ce, Y or Zr and of ZrO2: 0.6% off on 16 values (mark 1%). This met our marks.", "The HSE06 gap, against a film of Hf0.5Zr0.5O2: 6% too high on 1 value (mark 10%). This met our marks.", "The tetragonal phase's energy over the monoclinic's at 0 K, against the heats of that change in hot HfO2 and ZrO2: 28% too high on 2 values (mark 30%); the change is 98% off. This missed our marks.", "Whether the dopants with which one lab found a high remanent polarisation (Y, La, Sr, Ba, Nd, Sm and Er) favour polar over monoclinic HfO2, at 6.25%, more than those with a low one (Al, Ga, In, Mg, Co and Ni): 42 of 42 pairs go the right way. This met our marks. The order within either group wasn't tested.", "Which way HfO2's phases move with more Y, Sr, Ba, Mg or Ce, against experiment: 5 of 6 go the right way. This met our marks. The wrong one is Mg's.", "Other dopants weren't checked, nor the effects of vacancies or strain.", "VASP's r²SCAN+rVV10 differs by 6% on 23 energies (of 36 meV per formula unit on average).", "In undoped crystals, on 33 energies (of 47 meV per formula unit on average), the differences from the RPA are 6% for r²SCAN+rVV10, 33% for r²SCAN, 13% for PBEsol, 35% for LDA and 50% for HSE06.", "A doped cell's stress-free phases are searched twice, the second time harder. So a lower form may remain.", "Another quasi-random arrangement of the dopants changed 84 energies between phases by 24% on average, and 28 meV per formula unit at most."], "doubts": ["Some of these results are doubtful; see the notes after them."], "lowest_of_these": {"r²SCAN+rVV10": "tetragonal", "r²SCAN": "Pbcn", "PBEsol": "monoclinic", "LDA": "monoclinic"}, "phases": {"polar orthorhombic (Pca2₁)": {"search": "PET-MAD relaxed 25 starts, of which 25 kept this phase, and r²SCAN+rVV10 refined 2.", "r²SCAN+rVV10": {"a_b_c_A": [5.112, 4.838, 5.133], "angles_deg": [91.4, 90.0, 90.0], "volume_per_cation_site_A3": 31.72, "by_element": {"Si": {"coordination": 4.7, "bond_A": 1.742, "bader_charge_e": 3.29}, "Hf": {"coordination": 6.7, "bond_A": 2.106, "bader_charge_e": 2.72}, "O": {"coordination": 3.1, "bond_A": 2.061, "bader_charge_e": -1.38}}, "mean_anion_shifts_from_fluorite_A": {"tetragonal_along_a": 0.337, "polar_along_c": 0.278, "antipolar_along_c": 0.351}, "mean_stress_in_the_plane_GPa": -12.5, "rms_shift_from_the_pure_phase_A": 0.17}, "r²SCAN": {"a_b_c_A": [5.139, 4.847, 5.145], "angles_deg": [91.5, 90.0, 90.0]}, "PBEsol": {"a_b_c_A": [5.107, 4.838, 5.134], "angles_deg": [91.5, 90.0, 90.0]}, "LDA": {"a_b_c_A": [5.051, 4.8, 5.093], "angles_deg": [91.4, 90.0, 90.0]}, "gap_eV": {"r²SCAN+rVV10": 4.74, "r²SCAN": 4.75, "PBEsol": 4.13, "LDA": 4.1}}, "monoclinic (P2₁/c)": {"search": "PET-MAD relaxed 20 starts, of which 20 kept this phase, and r²SCAN+rVV10 refined 4.", "r²SCAN+rVV10": {"a_b_c_A": [5.112, 4.838, 5.36], "angles_deg": [97.3, 90.0, 90.0], "volume_per_cation_site_A3": 32.87, "by_element": {"Si": {"coordination": 5.5, "bond_A": 1.813, "bader_charge_e": 3.3}, "Hf": {"coordination": 6.4, "bond_A": 2.097, "bader_charge_e": 2.71}, "O": {"coordination": 3.2, "bond_A": 2.067, "bader_charge_e": -1.37}}, "mean_stress_in_the_plane_GPa": -9.8}, "r²SCAN": {"a_b_c_A": [5.139, 4.847, 5.387], "angles_deg": [97.4, 90.0, 90.0]}, "PBEsol": {"a_b_c_A": [5.107, 4.838, 5.363], "angles_deg": [97.5, 90.0, 90.0]}, "LDA": {"a_b_c_A": [5.051, 4.8, 5.315], "angles_deg": [97.6, 90.0, 90.0]}, "gap_eV": {"r²SCAN+rVV10": 4.31, "r²SCAN": 4.4, "PBEsol": 3.69, "LDA": 3.62}}, "antipolar orthorhombic (Pbca)": {"search": "PET-MAD relaxed 17 starts, of which 17 kept this phase, and r²SCAN+rVV10 refined 1.", "r²SCAN+rVV10": {"a_b_c_A": [5.112, 4.838, 5.213], "angles_deg": [90.0, 90.3, 90.0], "volume_per_cation_site_A3": 32.23, "by_element": {"Si": {"coordination": 4.7, "bond_A": 1.76, "bader_charge_e": 3.28}, "Hf": {"coordination": 6.7, "bond_A": 2.125, "bader_charge_e": 2.73}, "O": {"coordination": 3.2, "bond_A": 2.082, "bader_charge_e": -1.38}}, "mean_stress_in_the_plane_GPa": -2.5}, "r²SCAN": {"a_b_c_A": [5.139, 4.847, 5.22], "angles_deg": [90.0, 90.3, 90.0]}, "PBEsol": {"a_b_c_A": [5.107, 4.838, 5.213], "angles_deg": [90.0, 90.2, 90.0]}, "LDA": {"a_b_c_A": [5.051, 4.8, 5.174], "angles_deg": [90.0, 90.2, 90.0]}, "gap_eV": {"r²SCAN+rVV10": 4.42, "r²SCAN": 4.43, "PBEsol": 3.82, "LDA": 3.8}}, "tetragonal (P4₂/nmc)": {"search": "PET-MAD relaxed 17 starts, of which 17 kept this phase, and r²SCAN+rVV10 refined 3.", "r²SCAN+rVV10": {"a_b_c_A": [5.112, 4.838, 5.264], "angles_deg": [86.1, 88.6, 90.0], "volume_per_cation_site_A3": 32.46, "by_element": {"Si": {"coordination": 4.0, "bond_A": 1.657, "bader_charge_e": 3.32}, "Hf": {"coordination": 6.4, "bond_A": 2.106, "bader_charge_e": 2.73}, "O": {"coordination": 3.0, "bond_A": 2.051, "bader_charge_e": -1.38}}, "mean_stress_in_the_plane_GPa": -7.6, "rms_shift_from_the_pure_phase_A": 0.31, "share_of_Hf_and_Zr_with_eight_bonds_of_those_that_vacancies_allow": 0.47}, "r²SCAN": {"a_b_c_A": [5.139, 4.847, 5.291], "angles_deg": [85.8, 88.1, 90.0]}, "PBEsol": {"a_b_c_A": [5.107, 4.838, 5.264], "angles_deg": [85.8, 88.5, 90.0]}, "LDA": {"a_b_c_A": [5.051, 4.8, 5.202], "angles_deg": [86.1, 88.9, 90.0]}, "gap_eV": {"r²SCAN+rVV10": 4.93, "r²SCAN": 4.96, "PBEsol": 4.34, "LDA": 4.29}}, "non-polar orthorhombic (Pbcn)": {"search": "PET-MAD relaxed 17 starts, of which 17 kept this phase, and r²SCAN+rVV10 refined 1.", "r²SCAN+rVV10": {"a_b_c_A": [5.112, 4.838, 5.661], "angles_deg": [90.0, 90.3, 90.0], "volume_per_cation_site_A3": 35.0, "by_element": {"Si": {"coordination": 5.8, "bond_A": 1.819, "bader_charge_e": 3.32}, "Hf": {"coordination": 5.8, "bond_A": 2.074, "bader_charge_e": 2.73}, "O": {"coordination": 2.8, "bond_A": 2.045, "bader_charge_e": -1.39}}, "mean_stress_in_the_plane_GPa": -2.3}, "r²SCAN": {"a_b_c_A": [5.139, 4.847, 5.694], "angles_deg": [90.0, 90.2, 90.0]}, "PBEsol": {"a_b_c_A": [5.107, 4.838, 5.672], "angles_deg": [90.0, 90.3, 90.0]}, "gap_eV": {"r²SCAN+rVV10": 5.13, "r²SCAN": 5.02, "PBEsol": 4.5}}, "best-oriented polar": {"search": "PET-MAD relaxed 18 starts, of which 16 kept this phase, and r²SCAN+rVV10 refined 1.", "r²SCAN+rVV10": {"a_b_c_A": [5.112, 4.838, 5.28], "angles_deg": [89.9, 89.8, 90.0], "volume_per_cation_site_A3": 32.65, "by_element": {"Si": {"coordination": 5.1, "bond_A": 1.786, "bader_charge_e": 3.3}, "Hf": {"coordination": 6.5, "bond_A": 2.113, "bader_charge_e": 2.73}, "O": {"coordination": 3.1, "bond_A": 2.076, "bader_charge_e": -1.38}}, "mean_stress_in_the_plane_GPa": -2.3}, "r²SCAN": {"a_b_c_A": [5.139, 4.847, 5.299], "angles_deg": [90.0, 89.9, 90.0]}, "PBEsol": {"a_b_c_A": [5.107, 4.838, 5.278], "angles_deg": [89.9, 89.9, 90.0]}, "LDA": {"a_b_c_A": [5.051, 4.8, 5.227], "angles_deg": [89.9, 89.9, 90.0]}, "gap_eV": {"r²SCAN+rVV10": 4.84, "r²SCAN": 4.86, "PBEsol": 4.27, "LDA": 4.24}}}, "r²SCAN+rVV10_structure_of_the_polar_phase": {"cell_A": [[10.224, 0.0, 0.0], [0.0, 9.676, 0.0], [0.007, -0.259, 10.262]], "fractional_positions": {"Si": "0.0254 0.9801 0.0442; 0.2232 0.4773 0.2971", "Hf": "0.0177 0.0114 0.4923; 0.9880 0.2412 0.2432; 0.9828 0.2391 0.7497; 0.0228 0.5237 0.9959; 0.0105 0.5080 0.5026; 0.9852 0.7291 0.2508; 0.9838 0.7487 0.7474; 0.2374 0.0155 0.2451; 0.2279 0.0160 0.7547; 0.2610 0.2481 0.9968; 0.2709 0.2309 0.5029; 0.2318 0.5149 0.7436; 0.2667 0.7422 0.0004; 0.2643 0.7379 0.4923; 0.5155 0.0166 0.9977; 0.5182 0.0063 0.4966; 0.4855 0.2482 0.2530; 0.4820 0.2434 0.7494; 0.5178 0.5161 0.9913; 0.5177 0.5099 0.4961; 0.4802 0.7347 0.2427; 0.4793 0.7433 0.7447; 0.7332 0.0096 0.2421; 0.7314 0.0159 0.7450; 0.7727 0.2399 0.9931; 0.7678 0.2383 0.4950; 0.7325 0.5087 0.2442; 0.7336 0.5140 0.7492; 0.7676 0.7500 0.0021; 0.7655 0.7410 0.4987", "O": "0.1244 0.1397 0.1137; 0.1247 0.1515 0.3694; 0.1288 0.1469 0.6188; 0.1320 0.1726 0.8624; 0.0835 0.4251 0.2077; 0.1904 0.4109 0.4444; 0.0610 0.4184 0.6848; 0.1914 0.4291 0.9369; 0.1192 0.6684 0.1138; 0.1268 0.6263 0.3636; 0.1258 0.6536 0.6177; 0.1220 0.6602 0.8669; 0.0580 0.9175 0.1931; 0.1866 0.9111 0.4259; 0.0605 0.9212 0.6847; 0.1676 0.9339 0.9603; 0.3797 0.1188 0.1255; 0.3739 0.0950 0.3735; 0.3784 0.0980 0.6255; 0.3691 0.1050 0.8761; 0.3090 0.3555 0.2131; 0.4401 0.3294 0.4422; 0.3128 0.3370 0.6840; 0.4339 0.3394 0.9345; 0.3860 0.6141 0.1074; 0.3564 0.5829 0.3553; 0.3765 0.6017 0.6140; 0.3717 0.6042 0.8642; 0.3151 0.8416 0.1825; 0.4367 0.8252 0.4329; 0.3080 0.8371 0.6818; 0.4255 0.8479 0.9236; 0.6362 0.1496 0.1218; 0.6210 0.1458 0.3700; 0.6278 0.1517 0.6200; 0.6157 0.1510 0.8724; 0.5645 0.4142 0.1760; 0.6856 0.4105 0.4262; 0.5625 0.4182 0.6832; 0.6904 0.4151 0.9274; 0.6345 0.6488 0.1211; 0.6171 0.6456 0.3698; 0.6295 0.6486 0.6204; 0.6196 0.6562 0.8715; 0.5624 0.9115 0.1777; 0.6893 0.9143 0.4294; 0.5622 0.9142 0.6766; 0.6839 0.9178 0.9309; 0.8951 0.0862 0.1037; 0.8753 0.0990 0.3618; 0.8776 0.0998 0.6137; 0.8626 0.1158 0.8587; 0.8210 0.3302 0.1820; 0.9391 0.3317 0.4318; 0.8150 0.3417 0.6750; 0.9401 0.3449 0.9362; 0.8792 0.5939 0.1246; 0.8687 0.5977 0.3744; 0.8787 0.6051 0.6247; 0.8732 0.6174 0.8755; 0.8150 0.8302 0.1913; 0.9426 0.8276 0.4401; 0.8117 0.8377 0.6860; 0.9393 0.8617 0.9565"}}, "notes_on_the_results": {"doubts": ["The cell that is listed as tetragonal is so only on average. It has distorted with the cell's own period, and only 47% of the Hf and Zr that could have eight bonds keep them. An undistorted tetragonal phase would lie higher.", "In LDA, the Pbcn phase relaxed to a structure nearer to the monoclinic phase. It ended 0.23 Å rms from the pure monoclinic phase, with 0 atoms over 0.7 Å from its sites, and 38% of the way to the Pbcn phase."]}, "run_times": ["one phase's search with PET-MAD, and its r²SCAN+rVV10 relaxations in our DFT code, 5 runs (96 atoms): 229 to 544 s each on 4 vCPUs (AMD EPYC).", "one phase's search with PET-MAD, and its r²SCAN+rVV10 relaxations in our DFT code, 5 runs (96 atoms): 185 to 500 s each on 8 vCPUs (AMD EPYC).", "tighter r²SCAN+rVV10 relaxations of the phases in our DFT code, 7 runs (96 atoms): 69 to 147 s each on 8 vCPUs (AMD EPYC, Intel Xeon).", "one phase's r²SCAN+rVV10 relaxations in our DFT code as a clamped film, with starts and steps from PET-MAD, 6 runs (96 atoms): 184 to 512 s each on 8 vCPUs (AMD EPYC, Intel Xeon).", "r²SCAN+rVV10 single points in our DFT code, with a search for lower electronic states and Bader charges (96 atoms): 3,880 s on 8 vCPUs (Intel Xeon).", "the phases, bands and saddle relaxed again in r²SCAN, in our DFT code, with steps from PET-MAD (96 atoms): 3,362 s on 8 vCPUs (Intel Xeon).", "tighter r²SCAN relaxations of the phases in our DFT code (96 atoms): 740 s on 8 vCPUs (Intel Xeon).", "r²SCAN single points in our DFT code, with a search for lower electronic states (96 atoms): 941 s on 8 vCPUs (Intel Xeon).", "the phases, bands and saddle relaxed again in PBEsol, in our DFT code, with steps from PET-MAD (96 atoms): 2,031 s on 8 vCPUs (Intel Xeon).", "tighter PBEsol relaxations of the phases in our DFT code (96 atoms): 261 s on 8 vCPUs (AMD EPYC).", "PBEsol single points in our DFT code, with a search for lower electronic states (96 atoms): 164 s on 8 vCPUs (AMD EPYC).", "the phases, bands and saddle relaxed again in LDA, in our DFT code, with steps from PET-MAD (96 atoms): 1,779 s on 8 vCPUs (Intel Xeon).", "tighter LDA relaxations of the phases in our DFT code (96 atoms): 339 s on 8 vCPUs (Intel Xeon).", "LDA single points in our DFT code, with a search for lower electronic states (96 atoms): 537 s on 8 vCPUs (Intel Xeon).", "HSE06 single points in our DFT code, with a search for lower electronic states (96 atoms): 4,664 s on 16 vCPUs (Intel Xeon)."]}